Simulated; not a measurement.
{"formula": "ScHf5Zn6", "space_group": "Immm", "property": "relaxed structure and formation energy", "method": {"name": "r²SCAN", "program": "dft", "known_error": "On alloys and other crystals with few anions or none in our tests, it missed measured formation enthalpies by 0.05 eV per atom and volumes by 1.5% on average. Its competing phases and elements may have used any of our builds. Put on one zero, their energies agreed within 0.13 meV per atom in nine of ten, but about one magnetic run in fifty ended in another state."}, "notes": ["A learned potential took the relaxation's first steps, and DFT finished it. No distortion of lower symmetry was looked for, except any that an order of spins or orbitals brings, so the crystal may be unstable against one.", "The values with spin–orbit coupling rest on a further run, with no atom moved. All the others leave it out.", "The hull is built from a list of measured and predicted phases of these elements, in the same method. Most of those were relaxed by a learned potential and then loosely by DFT, which in a few left the potential's cell as it was.", "In our tests the cohesive energies of 22 transition metals missed by 0.4 eV per atom on average, and a compound carries its elements' errors in proportion.", "The states at the Fermi level are averaged over about 0.1 eV.", "A label such as Hf1 counts that element's sites, in the structure's order.", "The formation energy is relative to hcp Sc (ferromagnetic in r²SCAN, unlike the real metal; the moments lower that metal by about 40 meV per Sc atom), hcp Hf and hcp Zn.", "Our list of phases has no other structure of this formula, so none was compared."], "values": {"formation_energy_eV_per_atom": -0.254, "energy_above_hull_meV_per_atom": 22, "cohesive_energy_eV_per_atom": 3.98, "band_gap_eV": 0.0, "states_at_fermi_level_per_eV_per_atom": 0.53, "unenhanced_sommerfeld_coefficient_mJ_per_K2_per_mol_of_atoms": 1.25, "density_g_per_cm3": 10.38, "volume_Å3_per_atom": 17.73, "magnetic_order": "none", "formation_energy_with_spin_orbit_eV_per_atom": -0.254, "band_gap_with_spin_orbit_eV": 0.0, "states_at_fermi_level_with_spin_orbit_per_eV_per_atom": 0.54, "dimensions_of_bonding": 3, "is_polar": false, "nearest_neighbours_Å": {"Sc–Zn": 2.82, "Hf–Zn": 2.84}, "neighbours": {"Sc": "8 Zn (4 at 2.82 and 4 at 2.83 Å) and 6 Hf (2 at 3.29 and 4 at 3.31 Å)", "Hf1": "8 Zn (4 at 2.85 and 4 at 2.87 Å), 4 Hf at 3.27 Å and 2 Sc at 3.29 Å", "Hf2": "8 Zn (6 at 2.85 and 2 at 2.86 Å) and 6 Hf (2 at 3.27, 2 at 3.28 and 2 at 3.29 Å)", "Hf3": "8 Zn (6 at 2.84 and 2 at 2.85 Å), 4 Hf (2 at 3.28 and 2 at 3.29 Å) and 2 Sc at 3.31 Å", "Zn1": "2 Sc at 2.82 Å, 6 Hf (4 at 2.85 and 2 at 2.87 Å) and 6 Zn (1 at 3.21, 4 at 3.28 and 1 at 3.36 Å)", "Zn2": "1 Sc at 2.83 Å, 7 Hf (3 at 2.84, 3 at 2.85 and 1 at 2.86 Å) and 6 Zn at 3.25 to 3.32 Å"}, "lowest_mixture_of_other_formulas": [{"formula": "Hf6Zn7", "space_group": "R-3m", "share_of_atoms": 0.406, "formation_energy_eV_per_atom": -0.256, "structure_is_from": "OQMD"}, {"formula": "Hf2Zn", "space_group": "I4/mmm", "share_of_atoms": 0.344, "formation_energy_eV_per_atom": -0.202, "structure_is_from": "the Materials Project"}, {"formula": "ScZn2", "space_group": "P6/mmm", "share_of_atoms": 0.25, "formation_energy_eV_per_atom": -0.407, "structure_is_by_analogy": true}], "energy_above_that_mixture_meV_per_atom": 22}, "structure": {"cell": {"a": 4.646, "b": 6.57, "c": 13.937}, "sites": [["Sc", "2a", 0, 0, 0], ["Hf", "2d", 0.5, 0, 0.5], ["Hf", "4i", 0, 0, 0.3351], ["Hf", "4j", 0.5, 0, 0.1689], ["Zn", "4h", 0, 0.2559, 0.5], ["Zn", "8l", 0, 0.2475, 0.166]], "relaxed_in": "r²SCAN", "before_relaxation": {"source": "a calculated one from the Alexandria database", "space_group": "Immm", "cell": {"a": 4.673, "b": 6.632, "c": 14.009}, "sites": [["Sc", "2a", 0, 0, 0], ["Hf", "2d", 0.5, 0, 0.5], ["Hf", "4i", 0, 0, 0.3351], ["Hf", "4j", 0.5, 0, 0.169], ["Zn", "4h", 0, 0.2562, 0.5], ["Zn", "8l", 0, 0.2474, 0.1659]]}}, "notes_on_the_results": {"notes": ["No lower state came from starting with parallel spins."]}, "run_times": {"relaxation_and_ground_state": ["The learned potential PET-MAD, first guess at the structure, which DFT may not use (12 atoms): 12 s on 4 vCPUs (Intel Xeon).", "r²SCAN single point, 4 runs (12 atoms): from 11 s (144 k-points, light settings) to 30 s (48 k-points, spin-polarised) on 4 vCPUs (AMD EPYC), summing to 92 s.", "r²SCAN single point (12 atoms, 432 k-points): 10 s on 16 vCPUs (AMD EPYC).", "r²SCAN relaxation (12 atoms, 200 k-points, 5 steps): 15 s on 16 vCPUs (AMD EPYC).", "r²SCAN single point with band energies (12 atoms, 192 k-points, bands at 175 k-points): 14 s on 16 vCPUs (AMD EPYC).", "r²SCAN single point with density of states (12 atoms, 135 k-points, 1,080-point k-mesh for the density of states): 10 s on 16 vCPUs (AMD EPYC).", "r²SCAN+SOC single point with density of states (12 atoms, 135 k-points, 1,080-point k-mesh for the density of states): 60 s on 16 vCPUs (AMD EPYC).", "Together these used 36 vCPU-minutes."]}}